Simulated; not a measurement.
{"reaction": "InH2Me → InH2 + Me", "what": "Loss of Me from dihydrido(methyl)indium as a radical, in the gas", "ligands": {"Me": "methyl"}, "about": "Each species is calculated as one uncharged molecule in vacuum, in its lowest form found, whatever its form in a real solid, liquid or vapour. Molecules are chosen to fill series, and some have never been made.", "series": ["Loss of Me from MH2Me as a radical, in the gas", "Loss of X from InH2X as a radical, in the gas", "Loss of Me from InMeZ2 as a radical, in the gas", "Loss of Me from InMeₙH₃₋ₙ as a radical, in the gas"], "method": {"program": "The DFT code, in Gaussian basis sets, with all electrons and scalar relativity (X2C).", "structures": "Shapes, conformers and spins were searched with the learned potential OrbMol-v2. The lowest few of each spin were then relaxed in PBE0-D3(BJ), which also gave the harmonic vibrations. That used x2c-TZVPPall on C and H, and the energies' basis on other atoms.", "energies": "Single points on those structures, each with a search for lower electronic states, in x2c-TZVPPall (quadruple zeta from K on) with added diffuse functions, and with no counterpoise correction. Open shells are unrestricted, and so is a singlet where that lowers it. Each species has the spin that is lowest in ωB97M-V, which is the main method. ωB97M(2) is a double hybrid.", "CCSD(T)": "On restricted Hartree–Fock orbitals, in x2c-TZVPPall, plus MP2's change on going to x2c-QZVPPall with added diffuse functions. Hf to Hg instead have cc-pwCVTZ-PP and cc-pwCVQZ-PP, with core potentials. The valence is correlated, with any shells just under it, and the rest is frozen. It isn't extrapolated to a complete basis.", "thermal_terms": "An ideal gas at 1 bar, of rigid rotors with PBE0-D3(BJ)'s unscaled harmonic vibrations. The entropy of modes under about 100 cm⁻¹ is damped by Grimme's formula. Only one conformer counts, so entropies and free energies of floppy molecules are rough. All the methods share these terms, and the spin–orbit shift.", "charges_and_bond_orders": "Intrinsic charges and spin populations come from the DFT code's own form of intrinsic atomic orbitals, and bond orders are Wiberg–Mayer indices in similar orbitals.", "spin_orbit_coupling": "Its shift is that of self-consistent two-component PBE0, in a triple-zeta basis with spin–orbit core potentials on heavy atoms. A light degenerate radical has its first-order lowering instead, and a free F, Cl or Br atom has its hydride's shift plus that lowering (an atom's from the DFT code's built-in PBE atom)."}, "check_against_measurements": "This reaction counts as unchecked, as the check had too few cases like it. On 36 measured main-group bond enthalpies (nearly all to H, halogens or alkyls, and none of them to Ga or In), ωB97M-V is off by a mean of 10 kJ/mol (3.1%), and passes the marks that were set beforehand.", "check_of_the_search": "Of 139 random reactions that were searched again, with 2.5 times the effort and other random starts, 0 of 263 species and 2 of 32 saddles came out over 4 kJ/mol lower. The largest fall in a barrier was 41 kJ/mol (13%). The reaction enthalpies moved by a mean of 0.1 kJ/mol (0.04%). That leaves out 1 whose repeat hadn't ended.", "products_less_reactants": {"enthalpy_at_298_K_kJ_per_mol": {"ωB97M-V": 272.5, "PBE0-D3(BJ)": 260.9, "r²SCAN-D4": 244.0, "ωB97M(2)": 273.7, "CCSD(T)": 268.7}, "agreement": "The 5 values agree on its sign. They span 30 kJ/mol, or 11% of ωB97M-V's.", "its_parts_kJ_per_mol": {"ωB97M-V electronic energy": 287.7, "spin–orbit shift": -0.1, "PBE0-D3(BJ) zero-point energy": -20.3, "heating to 298 K": 5.3}, "PBE0-D3(BJ)_entropy_at_298_K_J_per_mol_K": 138, "ωB97M-V_Gibbs_energy_at_1_bar_kJ_per_mol": {"298 K": 231, "500 K": 202, "700 K": 173}, "D3(BJ)_dispersion's_part_of_PBE0's_value_kJ_per_mol": 3.9}, "the_broken_bond_in_PBE0-D3(BJ)": {"ligand": "Me", "distances_Å": {"In–C": 2.153}, "bond_order": 0.89, "relaxed_force_constant_N_per_m": 194, "ligand's_intrinsic_charge_e": -0.32, "ligand's_Bader_charge_e": -0.39, "electronic_energy_to_part_the_unrelaxed_fragments_kJ_per_mol": 310, "their_relaxation_afterwards_kJ_per_mol": {"the rest": -1, "the ligand": -33}}, "ceilings_on_the_rate": {"method": "A rough ceiling, as no path was searched: the equilibrium constant, times the rate at which the two products would rejoin if every collision of hard spheres 5 Å across did so, and at most kT/h. A barrier to rejoining, a change of spin or the need to line up makes the real rate lower, perhaps by powers of ten. It's the forward rate alone, in the high-pressure limit, so a small molecule at a reactor's pressure can be far slower, and a surface far faster. The rates aren't checked against measurements, and an error of 10 kJ/mol changes one 8-fold at 300 °C. The methods share their entropies, whose error can be tenfold too, and isn't in the spread.", "200 °C": {"log10_of_the_rate_per_s": {"ωB97M-V": -12.7, "PBE0-D3(BJ)": -11.4, "r²SCAN-D4": -9.6, "ωB97M(2)": -12.9, "CCSD(T)": -12.3}, "spread_across_methods_in_powers_of_ten": 3.3, "in_ωB97M-V": {"set_by": "the products' parting", "ΔH_kJ_per_mol": 273, "log10_of_the_prefactor_of_exp(−ΔH/RT)_per_s": 17.4}}, "300 °C": {"log10_of_the_rate_per_s": {"ωB97M-V": -7.5, "PBE0-D3(BJ)": -6.4, "r²SCAN-D4": -4.9, "ωB97M(2)": -7.6, "CCSD(T)": -7.1}, "spread_across_methods_in_powers_of_ten": 2.7, "in_ωB97M-V": {"set_by": "the products' parting", "ΔH_kJ_per_mol": 272, "log10_of_the_prefactor_of_exp(−ΔH/RT)_per_s": 17.3}}, "400 °C": {"log10_of_the_rate_per_s": {"ωB97M-V": -3.8, "PBE0-D3(BJ)": -2.9, "r²SCAN-D4": -1.6, "ωB97M(2)": -3.9, "CCSD(T)": -3.5}, "spread_across_methods_in_powers_of_ten": 2.3, "in_ωB97M-V": {"set_by": "the products' parting", "ΔH_kJ_per_mol": 271, "log10_of_the_prefactor_of_exp(−ΔH/RT)_per_s": 17.3}}}, "species": [{"species": "InH2Me", "name": "dihydrido(methyl)indium", "formula": "CH5In", "spin": "singlet", "starts_relaxed": {"by the learned potential": 24, "by DFT, until clearly higher": 3}, "in_PBE0-D3(BJ)": {"bonds_to_the_centre": [{"ligand": "H", "count": 2, "distances_Å": {"In–H": 1.732}, "bond_order": 0.92, "relaxed_force_constant_N_per_m": 183, "ligand's_intrinsic_charge_e": -0.2}, {"ligand": "Me", "count": 1, "distances_Å": {"In–C": 2.153}, "bond_order": 0.89, "relaxed_force_constant_N_per_m": 194, "ligand's_intrinsic_charge_e": -0.32}], "angles_degrees": {"C–In–H": [120, 121], "H–In–H": [119]}, "centre's_charge_e": {"intrinsic": 0.71, "Bader": 1.15}, "dipole_moment_D": 0.69, "highest_filled_level_eV": -7.57, "orbital_gap_eV": 6.02, "zero_point_energy_kJ_per_mol": 121.9, "entropy_at_298_K_J_per_mol_K": 291, "strongest_harmonic_infrared_bands_[cm⁻¹,km/mol]": [[461, 76], [614, 149], [694, 77], [1784, 334], [1794, 158]], "atoms_Å": "In 0.000 0.000 0.000; H -1.052 -1.355 0.242; H -0.660 1.480 -0.609; C 2.095 -0.179 0.464; H 2.217 -0.436 1.518; H 2.536 -0.986 -0.124; H 2.635 0.745 0.260"}}, {"species": "InH2", "name": "indium dihydride", "formula": "H2In", "spin": "doublet", "⟨S²⟩_in_ωB97M-V": 0.753, "starts_relaxed": {"by the learned potential": 8, "by DFT, until clearly higher": 3}, "in_PBE0-D3(BJ)": {"bonds_to_the_centre": [{"ligand": "H", "count": 2, "distances_Å": {"In–H": 1.758}, "bond_order": 0.94, "relaxed_force_constant_N_per_m": 160, "ligand's_intrinsic_charge_e": -0.17}], "angles_degrees": {"H–In–H": [121]}, "centre's_charge_e": {"intrinsic": 0.35, "Bader": 0.72}, "centre's_intrinsic_spin_population": 0.8, "dipole_moment_D": 0.42, "highest_filled_level_eV": -5.42, "orbital_gap_eV": 2.86, "zero_point_energy_kJ_per_mol": 23.4, "entropy_at_298_K_J_per_mol_K": 234, "strongest_harmonic_infrared_bands_[cm⁻¹,km/mol]": [[605, 144], [1625, 130], [1686, 473]], "atoms_Å": "In 0.000 0.000 0.000; H 0.752 0.451 -1.524; H 0.871 -0.969 1.181"}}, {"species": "Me", "name": "methyl radical", "formula": "CH3", "smiles": "[CH3]", "spin": "doublet", "⟨S²⟩_in_ωB97M-V": 0.753}], "run_times": ["search over shapes, conformers and spins, with the learned potential OrbMol-v2, 3 runs (3 to 7 atoms): 9 to 18 s each on 4 vCPUs (AMD EPYC).", "PBE0-D3(BJ) relaxations and vibrations, in the DFT code, 3 runs (3 to 7 atoms): 14 to 67 s each on 4 vCPUs (AMD EPYC, Intel Xeon).", "single points in four functionals, with PBE0's charges and bond orders, in the DFT code, 3 runs (3 to 7 atoms): 15 to 35 s each on 4 vCPUs (AMD EPYC).", "PBE0 single points without and with spin–orbit coupling, in the DFT code, 3 runs (3 to 7 atoms): 3 to 9 s each on 4 vCPUs (AMD EPYC).", "CCSD(T) in a triple-zeta basis, and MP2 in a quadruple-zeta one, in the DFT code (7 atoms): 13 s on 8 vCPUs (AMD EPYC).", "CCSD(T) in a triple-zeta basis, and MP2 in a quadruple-zeta one, in the DFT code, 2 runs (3 to 4 atoms): 4 to 17 s each on 4 vCPUs (AMD EPYC).", "PBE0-D3(BJ) single points of the two unrelaxed fragments, in the DFT code (3 atoms): 4 s on 4 vCPUs (AMD EPYC)."]}